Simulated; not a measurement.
{"formula": "SrZn(CN2)2", "space_group": "Cmcm", "property": "refractive index and optical absorption", "method": {"name": "r²SCAN by independent particles, moved to HSE06's gap, without excitons, local fields, phonons or spin–orbit coupling", "program": "dft", "known_error": "In our tests on 54 crystals with direct gaps over 1.2 eV, it missed the refractive index measured below the gap by 3% on average, while Abbe numbers were about a quarter too high, and absorption near the edge was often only half the measured."}, "notes": ["Local fields, which are strong in a molecule or a molecular ion, would lower the index most along its bonds, and can halve the birefringence.", "Coordinates of k are in the reciprocal axes of the conventional cell.", "The remaining notes are on the crystal's structure and ground state.", "The gap in r²SCAN is typically 20 to 30% too narrow, by our tests."], "values": {"refractive_index_at_long_wavelengths": 1.86, "electronic_permittivity": 3.47, "refractive_index_at_589_nm": 1.9, "refractive_index_at_589_nm_by_polarisation": {"along a": 1.68, "along b": 2.29, "along c": 1.65}, "birefringence_at_long_wavelengths": 0.594, "birefringence_at_589_nm": 0.642, "abbe_number": 33, "onset_of_direct_absorption_at_1_per_μm_eV": 4.75, "onset_above_band_gap_eV": 0.4, "onset_of_direct_absorption_at_10_per_μm_eV": 5.89, "direct_absorption_at_589_nm_per_μm": 0, "efficiency_of_an_ideal_solar_cell_0.5_μm_thick_by_direct_absorption_percent": 0.0}, "structure": {"cell": {"a": 3.601, "b": 19.968, "c": 6.367}, "sites": [["Sr", "4c", 0, 0.3783, 0.25], ["Zn", "4c", 0, 0.1199, 0.25], ["C", "4a", 0, 0, 0], ["C", "4c", 0, 0.7289, 0.25], ["N", "4c", 0, 0.6659, 0.25], ["N", "4c", 0, 0.7889, 0.25], ["N", "8f", 0, 0.0613, 0.506]], "relaxed_in": "r²SCAN", "starting_structure": "a calculated one from the Open Quantum Materials Database"}, "ground_state": {"method": "r²SCAN", "program": "dft", "energy_above_hull_meV_per_atom": 0, "magnetic_order": "none"}, "notes_on_the_results": {"notes": ["Every transition is moved up by 0.91 eV, which makes the least direct gap 4.42 eV, as in HSE06. The band gap in HSE06 is 4.35 eV, and without phonons nothing is absorbed between the two.", "The transition across r²SCAN's least direct gap, at a point near k = (0, 0.33, 0), is weak: its Kane energy 2|p|²/m is 0.05 eV, as a mean over polarisations (0.00 along a, 0.00 along b and 0.14 along c). The first transition at that point whose mean Kane energy is 1 eV or more lies 2.17 eV higher.", "Direct absorption that is under 1 per μm, but can still matter in a thick piece, begins at the least direct gap of 4.42 eV.", "Some polarisation reaches 1 per μm at 4.58 eV, and at 5.22 eV all of them do, a spread of 0.64 eV. By axis, it is first reached at 4.67 eV along a, 5.22 eV along b and 4.58 eV along c.", "Up to 11 eV, the mean ε₂, smoothed, has a peak of 7.9 at 7.2 eV.", "The onsets share the error of HSE06's gap. In our tests on crystals other than halides to which it gave 4 to 6 eV, HSE06 missed 14 measured band gaps by 0.4 eV on average, nearly always too narrow, and 28 edges of absorption by as much, either way."]}, "run_times": {"this_property": ["HSE06 single point with band energies (16 atoms, 36 k-points, bands at 3 k-points): 16 s on 16 vCPUs (AMD EPYC).", "r²SCAN single point with independent-particle optics, 2 runs (16 atoms, 135 k-points): 27 s (1 k-point for the optics, 39 empty bands) and 3.9 min (59 empty bands) on 4 vCPUs (AMD EPYC).", "Together these used 22 vCPU-minutes."]}}